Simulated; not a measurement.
{"formula": "Ca3Y2Si3O12", "space_group": "Ia-3d", "property": "electric field gradients and quadrupole couplings", "method": {"name": "r²SCAN", "program": "dft", "known_error": "In our tests on 74 crystals, 83 quadrupole couplings of various elements lay typically 10% from the measured ones, and within 25% four times in five, though small ones can be far off."}, "notes": ["The gradients are for atoms at rest. Vzz is the tensor's principal value of largest size. A coupling is the size of eQVzz/h, for the isotope's tabulated quadrupole moment Q (Stone, IAEA, INDC(NDS)-0833, 2021).", "The remaining notes are on the crystal's structure and ground state.", "The gap in r²SCAN is typically 20 to 30% too narrow, by our tests."], "values": {"sites": {"Ca": {"Vzz_1e21_V_per_m2": -3.29, "asymmetry": 0.54, "isotope": "43Ca", "quadrupole_coupling_size_MHz": 3.25, "highest_NQR_line_MHz": 0.675}, "Y": {"Vzz_1e21_V_per_m2": 4.37, "asymmetry": 0.0}, "Si": {"Vzz_1e21_V_per_m2": -1.94, "asymmetry": 0.0}, "O": {"Vzz_1e21_V_per_m2": 5.84, "asymmetry": 0.26, "Vzz_axis": "towards a neighbouring Si", "isotope": "17O", "quadrupole_coupling_size_MHz": 3.61, "highest_NQR_line_MHz": 1.07}}}, "structure": {"cell": {"a": 12.546}, "sites": [["Ca", "24c", 0.125, 0, 0.25], ["Y", "16a", 0, 0, 0], ["Si", "24d", 0.375, 0, 0.25], ["O", "96h", 0.0415, 0.0543, 0.6642]], "relaxed_in": "r²SCAN", "starting_structure": "a calculated one from the Materials Project"}, "ground_state": {"method": "r²SCAN", "program": "dft", "energy_above_hull_meV_per_atom": 19, "magnetic_order": "none"}, "notes_on_the_results": {"notes": ["By Löwdin's projections, O's p orbital along the axis of Vzz holds 1.62 electrons, and the two across it 1.75 each on average. These counts move charge from anions to cations, so they compare only between sites with like neighbours, and to about 0.03 electron. In our tests an imbalance of under 0.2 electron followed the gradient poorly."]}, "run_times": {"this_property": ["r²SCAN single point with electric field gradients (80 atoms, 4×4×4 k-mesh): 32 s on 16 vCPUs (Intel Xeon).", "r²SCAN single point (80 atoms, 4×4×4 k-mesh): 24 s on 16 vCPUs (AMD EPYC).", "Together these used 15 vCPU-minutes."]}}